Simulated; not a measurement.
{"formula": "CrNiRhPt", "space_group": "Pmmm", "property": "plasma frequency and Fermi velocity", "method": {"name": "r²SCAN", "program": "The DFT code and BoltzTraP2 26.3.1", "known_error": "In our tests on 28 metals, its plasma frequencies missed the measured ones by 13% in the median and were mostly too high, most of all in the magnets Fe and FeSn, at 1.7 and 2.6 times the measured."}, "notes": ["BoltzTraP2 interpolated the bands from 4368 irreducible k-points. The sums over the Fermi surface are at 300 K, without spin–orbit coupling. The plasma frequency is Drude's, unscreened. All electrons are taken to have one mean free path λ, which isn't calculated. Correlations that make electrons heavier are left out.", "These are the figures of the magnetic order that is given, and can change much with that order.", "The remaining notes are on the crystal's structure and ground state.", "r²SCAN puts the magnetic metals Cr, Fe and Co too low in energy beside many of their compounds, so one that has been made can seem unstable, most of all where that element is among its competing phases.", "r²SCAN can give a metal moments that are too large, or that the real one lacks, and can choose the wrong order."], "structure": {"cell": {"a": 3.627, "b": 3.794, "c": 3.855}, "sites": [["Cr", "1a", 0, 0, 0], ["Ni", "1g", 0, 0.5, 0.5], ["Rh", "1f", 0.5, 0.5, 0], ["Pt", "1d", 0.5, 0, 0.5]], "relaxed_in": "r²SCAN", "starting_structure": "a calculated one from the Alexandria database"}, "values": {"plasma_frequency_eV": 5.61, "rms_fermi_velocity_1e5_m_per_s": 3.88, "resistivity_times_mean_free_path_1e-16_ohm_m2": 6.85, "lowest_plasma_frequency_eV": 5.2, "highest_plasma_frequency_eV": 5.84, "resistivity_times_mean_free_path_along_best_axis_1e-16_ohm_m2": 6.55, "resistivity_times_mean_free_path_along_worst_axis_1e-16_ohm_m2": 7.52, "spin_polarisation_of_current_percent": 50}, "ground_state": {"method": "r²SCAN", "program": "dft", "energy_above_hull_meV_per_atom": 41, "magnetic_order": "ferrimagnetic"}, "notes_on_the_results": {"notes": ["The plasma frequency is 5.84 eV along b, 5.76 along c and 5.20 along a, with a root mean square of 5.61.", "The resistivity times λ is 6.55 × 10⁻¹⁶ Ω m² along b, 6.56 along c and 7.52 along a, with a harmonic mean of 6.85.", "The mean plasma frequency is 4.86 eV for the majority spin and 2.80 eV for the minority spin, which add in squares. In these sums the two spins have 0.95 and 0.10 states per eV and atom, with root-mean-square velocities of 3.55 and 6.15 × 10⁵ m/s. With one relaxation time, the current's spin polarisation is 50%, in favour of the majority spin."]}, "run_times": {"this_property": ["r²SCAN single point with band energies, 12 runs (4 atoms, 3,744 k-points, spin-polarised): from 12 s (bands at 770 k-points) to 25 s (bands at 873 k-points) on 16 vCPUs (AMD EPYC), summing to 3.8 min.", "BoltzTraP2, band interpolation and Boltzmann transport, 3 runs (4 atoms): from 15 s (14 bands, 244 irreducible k-points) to 27 s (16 bands, 1,539 irreducible k-points) on 4 vCPUs (AMD EPYC), summing to 60 s.", "BoltzTraP2, band interpolation and Boltzmann transport (4 atoms, 16 bands, 4,368 irreducible k-points): 86 s on 32 vCPUs (Intel Xeon).", "Together these used 1.8 vCPU-hours."]}}